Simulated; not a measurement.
{"formula": "GeF2", "space_group": "P2_12_12_1", "property": "point defect", "of": {"defect": "F vacancy", "site": ["F", "4a", 0.0691, 0.2337, 0.2841]}, "method": {"name": "r²SCAN+rVV10 supercell at one k-point, searched from several starting structures in PBEsol, corrected for its size, and set against HSE06's band edges", "program": "VASP 6.6.1, with our DFT code for the band edges and the permittivity, and pydefect 0.10.1 for the correction", "known_error": "Seven anion vacancies' levels were 0.6 eV from measured ones on average; formation energies were 0.5 eV off for Schottky and Frenkel pairs, nearly all in halides, and a like calculation of neutral oxygen vacancies was 0.8 eV off."}, "notes": ["Charges from +1 to −3 were calculated, in a supercell of 48 atoms whose images lie 9.5 Å apart. There, at one mean-value k-point, away from Γ, VASP relaxed 13 defect structures with PBEsol, and then, with r²SCAN+rVV10, the best at each charge that the defect held. A relaxation stops, often at its first step in the second functional, once it is predicted to gain under 4 meV more in the first or 8 meV in the second, and that gain is counted. One that runs out of steps may have up to 50 meV left. The size correction (after Kumagai and Oba) uses a static permittivity of 9 to 24 by axis. Of two sites it is on the one that is lowest at a charge of +1, by 0.06 eV in PBEsol. Its other charges were started only there, and on another site its levels may differ.", "Only the nearest neighbours are listed, so longer bonds may be left out.", "The remaining notes are on the crystal's structure and ground state.", "The gap of a halide in r²SCAN+rVV10 is typically 25 to 35% too narrow, by our tests."], "caution": "Some of these results are doubtful; see the notes after them.", "structure": {"cell": {"a": 4.458, "b": 5.118, "c": 8.02}, "sites": [["Ge", "4a", 0.2479, 0.0052, 0.1271], ["F", "4a", 0.0399, 0.5886, 0.5275], ["F", "4a", 0.0691, 0.2337, 0.2841]], "relaxed_in": "r²SCAN+rVV10", "starting_structure": "a measured one from the Crystallography Open Database"}, "values": {"stable_charges": null, "transition_levels": null, "formation_energy_with_fermi_level_at_valence_band_top_eV": null, "formation_energy_with_fermi_level_in_mid_gap_eV": null}, "ground_state": {"method": "r²SCAN+rVV10", "program": "our DFT code", "energy_above_hull_meV_per_atom": 21, "magnetic_order": "none"}, "notes_on_the_results": {"notes": ["The band edges are HSE06's, by our DFT code, 5.2 eV apart. Aligned by the mean electrostatic potential, HSE06's valence-band top lies 0.35 eV below r²SCAN+rVV10's, and its conduction-band bottom 0.43 eV above r²SCAN+rVV10's, whose gap is 4.41 eV with the supercell's settings. Unless it is said below, a deep level stays put while those edges move, so its depth changes by that edge's shift.", "The defect's levels aren't settled, since at a charge of −3 the whole cell rearranged. Started from the same rearrangement, the perfect supercell gains nothing that matters in PBEsol, so the rearrangement is the defect's own, and reaches too far for this cell.", "The study goes on without counting those runs of the defect, so none of the numbers below is settled. That leaves no calculated state at a charge of −3, though one there may be stable. It may lie far lower, so any formation energy below may be far too high, and any charge beyond those that were calculated is a guess. As the Fermi level rises through the gap, the defect's charge goes from +1 to 0, then −1, then −2. (+1/0) lies 2.95 eV above the valence-band top and 2.24 eV below the conduction-band bottom. (0/−1) lies 3.10 eV above the valence-band top and 2.08 eV below the conduction-band bottom. (−1/−2) lies 3.68 eV above the valence-band top and 1.51 eV below the conduction-band bottom. A missing state could only deepen the donor level.", "At a charge of +1, its 2 nearest Ge (at first 1.89 to 2.11 Å away) move by 0.2 to 0.6 Å outwards. At a charge of 0, with one unpaired electron and 79% of the atoms' spin on two Ge, its 2 nearest Ge (at first 1.89 to 2.11 Å away) move about 0.5 Å inwards. At a charge of −1, its 2 nearest Ge (at first 1.89 to 2.11 Å away) move by 0.4 to 0.8 Å inwards. At a charge of −2, with one unpaired electron and 72% of the atoms' spin on two Ge, one Ge atom nearby moves 1.1 Å towards the site, and then has 1 F at 2.03 Å.", "Formation energy, not settled: 1.16 eV with the Fermi level in mid-gap (−1.43 eV at the valence-band top and −2.08 eV at the conduction-band bottom), under the conditions of growth that favour the defect most, with a chemical potential, counted from the element at 0 K, of −3.33 eV for F, in equilibrium with elemental Ge and solid Ge₃F₈ from the Materials Project. Where the energy is below zero, the defect would form until it had moved the Fermi level. These energies put the crystal 21 meV per atom above its competing phases of other formulas, which is within the functional's error, so it is taken as level with them, which narrows the chemical potentials' range or fixes them.", "At a charge of 0 the defect can capture a hole from the valence-band top, which frees 2.95 eV. Its luminescence isn't settled, since its levels aren't, so these numbers are only for information. The atoms then move, by 12.8 amu^½ Å in mass-weighted distance, and give 1.94 eV to phonons, so the emission peaks at 1.01 eV. Of that relaxation, 0.62 eV is the correction for the cell's size, mostly for the ions' polarisation beyond it. The motion and its forces are only those within the cell. By the forces that set off that motion, the phonons' mean energy is 29 meV, and so the Huang–Rhys factor is 68. That makes the band 0.56 eV wide at half its height in the cold, and 0.78 eV at 300 K. The two states' parabolas cross 0.13 eV up, which is the classical barrier to capture without light. Any error in HSE06's gap passes into these energies.", "At a charge of −3 at least one starting structure didn't settle, or rearranged the whole cell, and is left out. At a charge of −2 the defect has more electrons than its kind usually holds. The extra electrons may be trapped on the host's atoms beside it, and no run shows whether they would be lower if trapped far away.", "These further numbers aren't settled. A state at a charge of −3 isn't counted, since the whole cell rearranged. If it is counted, then by r²SCAN+rVV10's own states, at +1, 0, −1, −2 and −3, (−1/−3) lies 2.07 eV below the conduction-band bottom.", "The remaining notes are on the crystal's structure and ground state.", "Its volume ends 9% smaller than in the measured structure from which it began. The calculation leaves out thermal and zero-point expansion."]}, "run_times": {"this_property": ["Our DFT code, r²SCAN single point, 2 runs (12 atoms): 8 s (48 k-points) and 17 s (224 k-points) on 4 vCPUs (AMD EPYC).", "Our DFT code, r²SCAN single point with band energies, 3 runs (12 atoms): from 12 s (48 k-points, bands at 34 k-points) to 19 s (48 k-points, bands at 88 k-points) on 4 vCPUs (AMD EPYC), summing to 44 s.", "Our DFT code, HSE06 single point with band energies (12 atoms, 32 k-points, bands at 3 k-points): 39 s on 16 vCPUs (AMD EPYC).", "Our DFT code, r²SCAN DFPT Γ-point phonons, permittivity and Born charges with their ground state (12 atoms, 48 k-points, further k-points of its own for the field's response): 30 s on 16 vCPUs (AMD EPYC).", "pydefect, finite-size charge corrections, 16 runs: 2 to 3 s each on 4 vCPUs (AMD EPYC), summing to 39 s.", "Its runs, timed or not, include those on the perfect crystal, and any on an element, but not those behind its hull of competing phases."]}}